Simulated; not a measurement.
{"formula": "Y2Zr", "space_group": "I4/mmm", "property": "Bader charges", "method": {"name": "r²SCAN, with Bader's analysis of the density", "program": "our DFT code", "known_error": "In our tests on over 100 crystals, our DFT code's and VASP's mean charges of an element differed by 0.01 e in the median, and by about 0.3 e at most, in perchlorates, where our DFT code's match a calculation with all the electrons."}, "notes": ["A Bader charge is not an oxidation state: in a salt it's usually smaller, and in an alloy it also counts how the atoms share the space.", "Our own script averages the atoms' charges, and gives any maximum of the density on a bond between two like atoms of a non-metal or metalloid to those atoms.", "Electrons between the atoms, as in an electride, count as an atom's unless the density has a maximum there.", "The remaining notes are on the crystal's structure and ground state.", "r²SCAN can give a metal moments that are too large, or that the real one lacks, and can choose the wrong order."], "caution": "The crystal's structure or ground state is in some doubt; see the notes after the results.", "structure": {"cell": {"a": 3.46, "c": 14.943}, "sites": [["Y", "4e", 0, 0, 0.346], ["Zr", "2a", 0, 0, 0]], "relaxed_in": "r²SCAN", "starting_structure": "a calculated one from the Alexandria database"}, "values": {"mean_charges_e": {"Y": 0.67, "Zr": -1.33}, "mean_basin_volumes_Å3": {"Y": 25.6, "Zr": 38.2}}, "ground_state": {"method": "r²SCAN", "program": "our DFT code", "energy_above_hull_meV_per_atom": 130, "magnetic_order": "antiferromagnetic"}, "notes_on_the_results": {"notes": ["The remaining notes are on the crystal's structure and ground state.", "Another structure of this formula, one built by analogy with a form of Sc₂Zr, in space group C2/m, lies 35 meV per atom below the crystal."]}, "run_times": {"this_property": ["Our DFT code, r²SCAN single point with Bader charges, 2 runs (6 atoms, 1,600 k-points, spin-polarised): 18 s to 1.9 min each on 16 vCPUs."]}}